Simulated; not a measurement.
{"formula": "KMn2O(HPO4)(PO4)", "space_group": "P2_1/m", "property": "infrared spectrum", "method": {"name": "r²SCAN+U (U = 1.7 eV on Mn), from the harmonic vibrations at Γ and the Born charges, with those charges from Berry phases, and with the electronic permittivity in HSE06", "program": "dft", "known_error": "In our tests of r²SCAN on 200 measured infrared and Raman lines of 41 crystals, half of the frequencies were within 1.6% and nine in ten within 7%, soft ones worst, but no intensity was compared with a measurement; none of those tests was on a magnet."}, "notes": ["In our tests HSE06's electronic permittivity was 5% below the measured one in MnO, and 7 to 25% below PBEsol+U's in four oxides.", "By symmetry, the optical modes are 26Ag + 16Bg, seen in Raman spectra alone; and 18Au + 27Bu, seen in infrared spectra alone.", "Only a few kinds of bond are examined in naming a mode's motion, so it may also stretch others.", "The lines are at their harmonic, transverse frequencies. Stability away from Γ wasn't calculated. Intensities are areas, averaged over directions and for a mole of the formula as it's written. A relative one has the largest as 100, and is null where symmetry forbids the line. Brackets give the direction of the field that is absorbed. Only the main shares of the kinetic energy are given.", "Harmonic stretches of bonds to H lie several per cent above the real ones.", "The remaining notes are on the crystal's structure and ground state.", "In our tests on oxides, the gap in r²SCAN with a U missed measured ones by 0.5 eV on average, and was about as often too wide as too narrow.", "r²SCAN+U can choose the wrong magnetic order, or give one to a crystal that really has none."], "caution": "Some of these results are doubtful; see the notes after them.", "values": {"infrared_active_lines": 45, "strongest_line_cm-1": 3572, "its_intensity_km_per_mol": 1700, "total_intensity_km_per_mol": 13536, "highest_polar_longitudinal_frequency_cm-1": 3594, "lines": [{"frequency_cm-1": 82, "symmetry": "Au (∥ b)", "relative_intensity": 0, "raman_active": false, "kinetic_energy": "O 79%"}, {"frequency_cm-1": 84, "symmetry": "Bg", "relative_intensity": null, "raman_active": true, "kinetic_energy": "O 85%"}, {"frequency_cm-1": 87, "symmetry": "Ag", "relative_intensity": null, "raman_active": true, "kinetic_energy": "K 47%, O 32%"}, {"frequency_cm-1": 92, "symmetry": "Au (∥ b)", "relative_intensity": 3, "raman_active": false, "kinetic_energy": "O 54%, K 35%"}, {"frequency_cm-1": 104, "symmetry": "Ag", "relative_intensity": null, "raman_active": true, "kinetic_energy": "K 41%, O 38%, P 16%"}, {"frequency_cm-1": 106, "symmetry": "Bu (⊥ b)", "relative_intensity": 2, "raman_active": false, "kinetic_energy": "K 76%"}, {"frequency_cm-1": 109, "symmetry": "Bg", "relative_intensity": null, "raman_active": true, "kinetic_energy": "K 62%, O 23%"}, {"frequency_cm-1": 130, "symmetry": "Au (∥ b)", "relative_intensity": 0, "raman_active": false, "kinetic_energy": "O 62%, Mn 30%"}, {"frequency_cm-1": 135, "symmetry": "Ag", "relative_intensity": null, "raman_active": true, "kinetic_energy": "K 40%, O 29%, Mn 19%"}, {"frequency_cm-1": 139, "symmetry": "Bg", "relative_intensity": null, "raman_active": true, "kinetic_energy": "O 78%, Mn 18%", "motion": "turns HPO₄ groups"}, {"frequency_cm-1": 140, "symmetry": "Au (∥ b)", "relative_intensity": 1, "raman_active": false, "kinetic_energy": "O 52%, Mn 30%, K 17%"}, {"frequency_cm-1": 144, "symmetry": "Bu (⊥ b)", "relative_intensity": 1, "raman_active": false, "kinetic_energy": "K 37%, O 34%"}, {"frequency_cm-1": 146, "symmetry": "Bg", "relative_intensity": null, "raman_active": true, "kinetic_energy": "O 75%"}, {"frequency_cm-1": 159, "symmetry": "Ag", "relative_intensity": null, "raman_active": true, "kinetic_energy": "O 45%, Mn 29%, P 15%"}, {"frequency_cm-1": 165, "symmetry": "Au (∥ b)", "relative_intensity": 0, "raman_active": false, "kinetic_energy": "O 50%, Mn 44%"}, {"frequency_cm-1": 177, "symmetry": "Bg", "relative_intensity": null, "raman_active": true, "kinetic_energy": "O 72%, Mn 18%"}, {"frequency_cm-1": 185, "symmetry": "Bu (⊥ b)", "relative_intensity": 2, "raman_active": false, "kinetic_energy": "O 39%, K 28%, Mn 17%"}, {"frequency_cm-1": 187, "symmetry": "Au (∥ b)", "relative_intensity": 7, "raman_active": false, "kinetic_energy": "Mn 42%, O 37%, K 17%"}, {"frequency_cm-1": 189, "symmetry": "Bu (⊥ b)", "relative_intensity": 3, "raman_active": false, "kinetic_energy": "O 43%, Mn 26%, K 23%"}, {"frequency_cm-1": 190, "symmetry": "Ag", "relative_intensity": null, "raman_active": true, "kinetic_energy": "K 52%, O 29%"}, {"frequency_cm-1": 195, "symmetry": "Bg", "relative_intensity": null, "raman_active": true, "kinetic_energy": "O 50%, Mn 47%"}, {"frequency_cm-1": 203, "symmetry": "Bu (⊥ b)", "relative_intensity": 0, "raman_active": false, "kinetic_energy": "O 74%", "motion": "turns HPO₄ groups"}, {"frequency_cm-1": 205, "symmetry": "Ag", "relative_intensity": null, "raman_active": true, "kinetic_energy": "O 81%"}, {"frequency_cm-1": 206, "symmetry": "Bg", "relative_intensity": null, "raman_active": true, "kinetic_energy": "O 78%"}, {"frequency_cm-1": 228, "symmetry": "Bu (⊥ b)", "relative_intensity": 6, "raman_active": false, "kinetic_energy": "Mn 58%, O 31%"}, {"frequency_cm-1": 230, "symmetry": "Au (∥ b)", "relative_intensity": 2, "raman_active": false, "kinetic_energy": "O 50%, Mn 35%"}, {"frequency_cm-1": 234, "symmetry": "Ag", "relative_intensity": null, "raman_active": true, "kinetic_energy": "O 67%, P 31%"}, {"frequency_cm-1": 237, "symmetry": "Bu (⊥ b)", "relative_intensity": 2, "raman_active": false, "kinetic_energy": "O 53%, Mn 28%, P 19%"}, {"frequency_cm-1": 246, "symmetry": "Au (∥ b)", "relative_intensity": 5, "raman_active": false, "kinetic_energy": "O 59%, Mn 38%"}, {"frequency_cm-1": 259, "symmetry": "Bg", "relative_intensity": null, "raman_active": true, "kinetic_energy": "O 79%"}, {"frequency_cm-1": 269, "symmetry": "Au (∥ b)", "relative_intensity": 2, "raman_active": false, "kinetic_energy": "O 63%, Mn 21%"}, {"frequency_cm-1": 284, "symmetry": "Ag", "relative_intensity": null, "raman_active": true, "kinetic_energy": "O 58%, Mn 29%"}, {"frequency_cm-1": 285, "symmetry": "Au (∥ b)", "relative_intensity": 6, "raman_active": false, "kinetic_energy": "Mn 58%, O 35%"}, {"frequency_cm-1": 296, "symmetry": "Bu (⊥ b)", "relative_intensity": 5, "raman_active": false, "kinetic_energy": "O 59%, Mn 28%"}, {"frequency_cm-1": 322, "symmetry": "Bu (⊥ b)", "relative_intensity": 24, "raman_active": false, "kinetic_energy": "Mn 58%, O 37%"}, {"frequency_cm-1": 323, "symmetry": "Au (∥ b)", "relative_intensity": 7, "raman_active": false, "kinetic_energy": "O 63%, Mn 18%, H 17%"}, {"frequency_cm-1": 327, "symmetry": "Ag", "relative_intensity": null, "raman_active": true, "kinetic_energy": "O 71%, Mn 21%"}, {"frequency_cm-1": 333, "symmetry": "Bg", "relative_intensity": null, "raman_active": true, "kinetic_energy": "O 86%", "motion": "bends HPO₄ groups"}, {"frequency_cm-1": 356, "symmetry": "Bu (⊥ b)", "relative_intensity": 1, "raman_active": false, "kinetic_energy": "O 48%, Mn 46%"}, {"frequency_cm-1": 370, "symmetry": "Ag", "relative_intensity": null, "raman_active": true, "kinetic_energy": "O 94%"}, {"frequency_cm-1": 395, "symmetry": "Ag", "relative_intensity": null, "raman_active": true, "kinetic_energy": "O 57%, Mn 33%"}, {"frequency_cm-1": 397, "symmetry": "Bu (⊥ b)", "relative_intensity": 11, "raman_active": false, "kinetic_energy": "O 76%", "motion": "bends HPO₄ groups"}, {"frequency_cm-1": 415, "symmetry": "Ag", "relative_intensity": null, "raman_active": true, "kinetic_energy": "O 69%, Mn 17%"}, {"frequency_cm-1": 435, "symmetry": "Au (∥ b)", "relative_intensity": 0, "raman_active": false, "kinetic_energy": "O 50%, H 42%", "motion": "bends HPO₄ groups"}, {"frequency_cm-1": 443, "symmetry": "Bu (⊥ b)", "relative_intensity": 25, "raman_active": false, "kinetic_energy": "Mn 47%, O 46%", "motion": "stretches Mn–O"}, {"frequency_cm-1": 448, "symmetry": "Bg", "relative_intensity": null, "raman_active": true, "kinetic_energy": "O 94%", "motion": "bends PO₄ groups"}, {"frequency_cm-1": 453, "symmetry": "Ag", "relative_intensity": null, "raman_active": true, "kinetic_energy": "O 87%", "motion": "bends PO₄ groups"}, {"frequency_cm-1": 457, "symmetry": "Bu (⊥ b)", "relative_intensity": 15, "raman_active": false, "kinetic_energy": "O 76%, Mn 22%"}, {"frequency_cm-1": 469, "symmetry": "Au (∥ b)", "relative_intensity": 8, "raman_active": false, "kinetic_energy": "O 78%", "motion": "bends PO₄ groups"}, {"frequency_cm-1": 476, "symmetry": "Bu (⊥ b)", "relative_intensity": 12, "raman_active": false, "kinetic_energy": "O 66%, Mn 28%"}, {"frequency_cm-1": 496, "symmetry": "Ag", "relative_intensity": null, "raman_active": true, "kinetic_energy": "O 86%", "motion": "stretches Mn–O"}, {"frequency_cm-1": 506, "symmetry": "Bg", "relative_intensity": null, "raman_active": true, "kinetic_energy": "O 57%, H 31%", "motion": "bends HPO₄ groups"}, {"frequency_cm-1": 525, "symmetry": "Bu (⊥ b)", "relative_intensity": 12, "raman_active": false, "kinetic_energy": "O 73%, P 20%", "motion": "bends HPO₄ groups"}, {"frequency_cm-1": 528, "symmetry": "Ag", "relative_intensity": null, "raman_active": true, "kinetic_energy": "O 80%, P 17%", "motion": "bends HPO₄ groups"}, {"frequency_cm-1": 529, "symmetry": "Au (∥ b)", "relative_intensity": 3, "raman_active": false, "kinetic_energy": "O 60%, P 19%, H 17%", "motion": "bends HPO₄ groups"}, {"frequency_cm-1": 533, "symmetry": "Bu (⊥ b)", "relative_intensity": 33, "raman_active": false, "kinetic_energy": "O 85%", "motion": "stretches Mn–O"}, {"frequency_cm-1": 539, "symmetry": "Bg", "relative_intensity": null, "raman_active": true, "kinetic_energy": "O 62%, H 22%, P 15%", "motion": "bends HPO₄ groups"}, {"frequency_cm-1": 562, "symmetry": "Bg", "relative_intensity": null, "raman_active": true, "kinetic_energy": "O 59%, H 30%"}, {"frequency_cm-1": 562, "symmetry": "Au (∥ b)", "relative_intensity": 47, "raman_active": false, "kinetic_energy": "O 82%", "motion": "stretches Mn–O"}, {"frequency_cm-1": 588, "symmetry": "Bg", "relative_intensity": null, "raman_active": true, "kinetic_energy": "O 84%", "motion": "stretches Mn–O"}, {"frequency_cm-1": 589, "symmetry": "Bu (⊥ b)", "relative_intensity": 2, "raman_active": false, "kinetic_energy": "O 67%, P 24%", "motion": "bends HPO₄ groups"}, {"frequency_cm-1": 589, "symmetry": "Ag", "relative_intensity": null, "raman_active": true, "kinetic_energy": "O 77%, P 20%", "motion": "bends PO₄ groups"}, {"frequency_cm-1": 600, "symmetry": "Bu (⊥ b)", "relative_intensity": 1, "raman_active": false, "kinetic_energy": "O 68%, P 23%", "motion": "bends PO₄ groups"}, {"frequency_cm-1": 601, "symmetry": "Au (∥ b)", "relative_intensity": 6, "raman_active": false, "kinetic_energy": "O 68%, P 17%", "motion": "bends PO₄ groups"}, {"frequency_cm-1": 602, "symmetry": "Ag", "relative_intensity": null, "raman_active": true, "kinetic_energy": "O 66%, P 24%", "motion": "bends HPO₄ groups"}, {"frequency_cm-1": 621, "symmetry": "Bu (⊥ b)", "relative_intensity": 10, "raman_active": false, "kinetic_energy": "O 76%, P 19%", "motion": "bends PO₄ groups"}, {"frequency_cm-1": 626, "symmetry": "Ag", "relative_intensity": null, "raman_active": true, "kinetic_energy": "O 77%, P 17%", "motion": "bends PO₄ groups"}, {"frequency_cm-1": 869, "symmetry": "Bu (⊥ b)", "relative_intensity": 12, "raman_active": false, "kinetic_energy": "O 47%, H 45%"}, {"frequency_cm-1": 875, "symmetry": "Ag", "relative_intensity": null, "raman_active": true, "kinetic_energy": "H 53%, O 41%", "motion": "bends HPO₄ groups"}, {"frequency_cm-1": 920, "symmetry": "Ag", "relative_intensity": null, "raman_active": true, "kinetic_energy": "O 64%, P 19%, H 17%", "motion": "stretches P–O"}, {"frequency_cm-1": 921, "symmetry": "Bu (⊥ b)", "relative_intensity": 7, "raman_active": false, "kinetic_energy": "O 61%, H 22%, P 17%", "motion": "stretches P–O"}, {"frequency_cm-1": 962, "symmetry": "Ag", "relative_intensity": null, "raman_active": true, "kinetic_energy": "O 92%", "motion": "stretches P–O"}, {"frequency_cm-1": 965, "symmetry": "Bu (⊥ b)", "relative_intensity": 30, "raman_active": false, "kinetic_energy": "O 90%", "motion": "stretches P–O"}, {"frequency_cm-1": 973, "symmetry": "Au (∥ b)", "relative_intensity": 48, "raman_active": false, "kinetic_energy": "O 60%, P 40%", "motion": "stretches P–O antisymmetrically"}, {"frequency_cm-1": 990, "symmetry": "Bg", "relative_intensity": null, "raman_active": true, "kinetic_energy": "O 59%, P 41%", "motion": "stretches P–O antisymmetrically"}, {"frequency_cm-1": 1012, "symmetry": "Bu (⊥ b)", "relative_intensity": 84, "raman_active": false, "kinetic_energy": "O 57%, P 37%", "motion": "stretches P–O antisymmetrically"}, {"frequency_cm-1": 1028, "symmetry": "Ag", "relative_intensity": null, "raman_active": true, "kinetic_energy": "O 54%, P 40%", "motion": "stretches P–O antisymmetrically"}, {"frequency_cm-1": 1036, "symmetry": "Bu (⊥ b)", "relative_intensity": 36, "raman_active": false, "kinetic_energy": "O 71%, P 25%", "motion": "stretches P–O"}, {"frequency_cm-1": 1044, "symmetry": "Au (∥ b)", "relative_intensity": 66, "raman_active": false, "kinetic_energy": "O 58%, P 42%", "motion": "stretches P–O antisymmetrically"}, {"frequency_cm-1": 1051, "symmetry": "Ag", "relative_intensity": null, "raman_active": true, "kinetic_energy": "O 71%, P 26%", "motion": "stretches P–O symmetrically"}, {"frequency_cm-1": 1063, "symmetry": "Bg", "relative_intensity": null, "raman_active": true, "kinetic_energy": "O 59%, P 41%", "motion": "stretches P–O antisymmetrically"}, {"frequency_cm-1": 1076, "symmetry": "Ag", "relative_intensity": null, "raman_active": true, "kinetic_energy": "O 65%, P 34%", "motion": "stretches P–O antisymmetrically"}, {"frequency_cm-1": 1084, "symmetry": "Bu (⊥ b)", "relative_intensity": 68, "raman_active": false, "kinetic_energy": "O 64%, P 32%", "motion": "stretches P–O antisymmetrically"}, {"frequency_cm-1": 1108, "symmetry": "Ag", "relative_intensity": null, "raman_active": true, "kinetic_energy": "O 61%, P 37%", "motion": "stretches P–O antisymmetrically"}, {"frequency_cm-1": 1134, "symmetry": "Bu (⊥ b)", "relative_intensity": 79, "raman_active": false, "kinetic_energy": "O 62%, P 37%", "motion": "stretches P–O antisymmetrically"}, {"frequency_cm-1": 3564, "symmetry": "Ag", "relative_intensity": null, "raman_active": true, "kinetic_energy": "H 94%", "motion": "stretches O–H"}, {"frequency_cm-1": 3572, "symmetry": "Bu (⊥ b)", "relative_intensity": 100, "raman_active": false, "kinetic_energy": "H 94%", "motion": "stretches O–H"}]}, "structure": {"cell": {"a": 6.253, "b": 6.911, "c": 8.85, "beta": 107.56}, "sites": [["K", "2e", 0.4472, 0.25, 0.8287], ["Mn", "2a", 0, 0, 0], ["Mn", "2e", 0.9627, 0.25, 0.2871], ["H", "2e", 0.5799, 0.25, 0.4941], ["P", "2e", 0.3895, 0.25, 0.1904], ["P", "2e", 0.9324, 0.25, 0.6543], ["O", "2e", 0.0196, 0.25, 0.5114], ["O", "2e", 0.2877, 0.25, 0.3285], ["O", "2e", 0.6433, 0.25, 0.2629], ["O", "2e", 0.6672, 0.25, 0.6059], ["O", "2e", 0.9179, 0.25, 0.0624], ["O", "4f", 0.0165, 0.0709, 0.7566], ["O", "4f", 0.3153, 0.0685, 0.0852]], "relaxed_in": "r²SCAN+U (U = 1.7 eV on Mn)", "starting_structure": "a measured one from the Crystallography Open Database"}, "ground_state": {"method": "r²SCAN+U", "program": "dft", "energy_above_hull_meV_per_atom": 0, "magnetic_order": "ferromagnetic"}, "notes_on_the_results": {"notes": ["The second strongest line, at 1012 cm⁻¹, is 84% as strong as the strongest, so a small error could make them change places.", "The Born charges, as means over directions and each element's atoms, are 1.22 for K, 3.33 for Mn, 0.69 for H, 3.93 for P and −1.82 for O. A line's dipole needn't follow from the mean Born charges, since their principal values run from 2.46 to 4.54 for Mn, from 0.29 to 1.30 for H, from 3.13 to 4.92 for P and from −4.29 to −0.72 for O."]}, "run_times": {"this_property": ["r²SCAN+U finite-difference Γ-point phonons with their ground state (30 atoms, 72 k-points, spin-polarised): 19 min on 16 vCPUs (AMD EPYC).", "r²SCAN+U single point with Berry-phase polarisation, 56 runs (30 atoms, 180 k-points, spin-polarised): 35 s to 2.2 min each on 16 vCPUs (AMD EPYC), summing to 81 min.", "HSE06 single point (30 atoms, 24 k-points, spin-polarised): 6.0 min on 16 vCPUs (AMD EPYC).", "HSE06 DFPT permittivity and Born charges with their ground state (30 atoms, 24 k-points, further k-points of its own for the field's response, spin-polarised): 8.9 min on 32 vCPUs (AMD EPYC).", "Together these used 33 vCPU-hours."]}}